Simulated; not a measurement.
{"formula": "Mg2MnSbO6", "space_group": "P1", "property": "surface energy and band edges", "of": {"face": "(1 0 0)", "terminations": ["half a plane of O, with Mg at 0.38 Å beneath it as cut", "half a plane of O, with Mn at 0.52 Å beneath it as cut"]}, "method": {"name": "r²SCAN+U (U = 1.7 eV on Mn) on a slab, with HSE06 for the band edges that are marked so", "program": "dft"}, "notes": ["The cut leaves half of one plane on each side, and a face that ends in a whole plane can have very different values.", "The cut breaks 12.1 Mg–O (2.05 to 2.24 Å), 10.1 Mn–O (1.91 to 2.31 Å) and 2.0 Sb–O (1.98 Å) bonds per nm², for the two new faces together.", "The slab's two sides differ, so its energy and stress are their means, and any pair of numbers is in the order of the terminations.", "The slab is bare and stoichiometric. A learned potential (PET-OMat) chose its cut and starting positions, from which r²SCAN+U relaxed it, with its middle held.", "The values leave out spin–orbit coupling.", "The remaining notes are on the crystal's structure and ground state.", "In our tests on oxides, the gap in r²SCAN with a U missed measured ones by 0.5 eV on average, and was about as often too wide as too narrow.", "r²SCAN+U can choose the wrong magnetic order, or give one to a crystal that really has none."], "caution": "Some of these results are doubtful; see the notes after them.", "values": {"mean_surface_energy_J_per_m2": null, "ionisation_energy_eV": null, "electron_affinity_eV": null}, "structure": {"cell": {"a": 5.055, "b": 5.168, "c": 5.387, "alpha": 62.7, "beta": 89.8, "gamma": 61.85}, "sites": [["Mg", "1a", 0, 0, 0], ["Mg", "1a", 0.489, 0.0121, 0.4915], ["Mn", "1a", 0.2791, 0.4364, 0.8679], ["Sb", "1a", 0.7853, 0.427, 0.3775], ["O", "1a", 0.0717, 0.2542, 0.1622], ["O", "1a", 0.1757, 0.2538, 0.6681], ["O", "1a", 0.4016, 0.5271, 0.1578], ["O", "1a", 0.5609, 0.5343, 0.6638], ["O", "1a", 0.6958, 0.8909, 0.1874], ["O", "1a", 0.8801, 0.9565, 0.654]], "relaxed_in": "r²SCAN+U (U = 1.7 eV on Mn)", "starting_structure": "a calculated one from the Alexandria database", "slab": {"atoms": 120, "thickness_A": 25.7, "surface_cell": {"a": 5.49, "b": 9.01, "gamma": 92.7}}}, "ground_state": {"method": "r²SCAN+U", "program": "dft", "energy_above_hull_meV_per_atom": 30, "magnetic_order": "antiferromagnetic"}, "notes_on_the_results": {"notes": ["The slab, or the cell that it's set against, may not have kept the crystal's state of spins and orbitals, since the slab has under a quarter of that cell's gap. So its figures are unreliable, and none is given as a value.", "In the slab's middle, the orbitals that have a U started from the crystal's own filling. Near its faces they went on from a thinner slab's, which had started from that too. The free atoms were slightly shaken. Some or all of the outer Mn ions ended in another filling than the crystal's. The outer ions' other fillings weren't searched, and one may lie lower.", "The remaining notes are on the crystal's structure and ground state.", "Learned potentials relaxed some other structures of this formula and put them higher, and DFT didn't calculate them, so one may still be lower."], "on_the_method": {"known_error": "None applies, since it gives no value."}}, "run_times": {"this_property": ["The learned potential PET-OMat, first guess at the structure, which DFT may not use (20 atoms): 13 s on 4 vCPUs (Intel Xeon).", "The learned potential PET-OMat, screening and relaxations of candidate slabs, 6 runs: from 61 s (at most 96 atoms, 1 face) to 4.2 min (at most 96 atoms, 12 faces) on 16 vCPUs, summing to 12 min.", "r²SCAN+U single point, 25 runs (spin-polarised): from 6 s (20 atoms, 48 k-points) to 50 min (100 atoms, 77 k-points, cell with vacuum) on 16 vCPUs, summing to 3.9 h.", "r²SCAN+U relaxation in a fixed cell, 7 runs (spin-polarised): from 39 s (20 atoms, 72 k-points, 6 steps) to 12 min (40 atoms, 480 k-points, 6 steps) on 16 vCPUs, summing to 39 min.", "HSE06 single point with band energies (20 atoms, 32 k-points, bands at 1 k-point, spin-polarised): 80 s on 16 vCPUs (AMD EPYC).", "r²SCAN+U single point with band energies (20 atoms, 32 k-points, bands at 1 k-point, spin-polarised): 26 s on 4 vCPUs (Intel Xeon).", "HSE06 single point (80 atoms, 12 k-points, spin-polarised, cell with vacuum): 6.3 h on 32 vCPUs (Intel Xeon).", "Together these used 276 vCPU-hours.", "These runs were for 5 cuts of its faces together."]}}